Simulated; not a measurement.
{"formula": "SmRuGe", "space_group": "P4/nmm", "property": "orbital make-up of the electronic states", "method": {"name": "r²SCAN, with Löwdin's projections of the states", "program": "our DFT code", "known_error": "In our tests on 61 crystals, our DFT code and VASP agreed within 0.05 eV on a centre and 1 point on a share nine times in ten, but another choice of orbitals often changes a share by 10 to 60% of itself, and typically moves a centre by 0.1 eV, or by 0.3 for an early metal's d and 0.7 for a metal's p."}, "notes": ["Our DFT code projects the states on free atoms' orbitals, made orthogonal by Löwdin's method, and our own script averages over energy, so counts and shares are approximate.", "A shell's centre is the mean energy of the middle 80% of its filled states, over all its element's atoms, and its marks are the means around their 10% and 90% points. Its count includes its share of the bonds, so a formally empty shell has one too.", "Energies are from the Fermi level, and states are counted down to −12 eV, or −17 for Sm 5d, Ge 4s and Ge 4p. A shell may have gaps between its marks, so its centre is a mean and needn't be a level. Weight in a distant band can pull a mark far out, and the centre too.", "Densities of states are of both spins, and are converged to about 5%, except beside narrow peaks and in dips. Those at the Fermi level are averaged over about 0.1 eV, so beside a steep edge they take in its tail.", "The rest of the states lies in shells that aren't named, such as most elements' outer s, or in no orbital, as between the atoms. Most metals' empty p shells aren't projected on, so their neighbours' counts and shares take in part of that weight.", "The d shell of Sm is wide enough to take in part of the neighbours' states, so its weight in the filled states and at the Fermi level can be too high.", "The remaining notes are on the crystal's structure and ground state.", "A real form can lie above another if it is made at high pressure or temperature. DFT can also misrank two forms, as r²SCAN puts rutile above anatase, and hcp Co above bcc.", "Sm is calculated as trivalent, with its 4f electrons held in the core, so their moment and levels are left out. Its PAW file is pslibrary's, regenerated with an added f projector that was set by agreement with VASP."], "caution": "The crystal's structure or ground state is in some doubt; see the notes after the results.", "structure": {"origin_choice": 2, "cell": {"a": 4.298, "c": 6.689}, "sites": [["Sm", "2c", 0.25, 0.25, 0.3099], ["Ru", "2a", 0.75, 0.25, 0], ["Ge", "2c", 0.25, 0.25, 0.8031]], "relaxed_in": "r²SCAN", "starting_structure": "a calculated one from the Materials Project"}, "values": {"filled_shells": {"Sm 5d": {"electrons_per_atom": 2.1, "centre_eV": -2.17, "lower_mark_eV": -6.5, "upper_mark_eV": -0.2}, "Ru 4d": {"electrons_per_atom": 7.4, "centre_eV": -2.28, "lower_mark_eV": -4.4, "upper_mark_eV": -0.8}, "Ge 4s": {"electrons_per_atom": 1.3, "centre_eV": -9.11, "lower_mark_eV": -9.7, "upper_mark_eV": -5.9}, "Ge 4p": {"electrons_per_atom": 2.9, "centre_eV": -3.07, "lower_mark_eV": -4.6, "upper_mark_eV": -0.9}}, "states_at_the_fermi_level_per_eV_per_atom": 0.7, "mean_states_per_eV_per_atom_in_ranges_from_the_fermi_level": {"−1.5 to 0 eV": 0.93, "−0.3 to 0 eV": 0.85, "0 to 0.3 eV": 0.59, "0 to 1.5 eV": 0.61}, "shares_at_the_fermi_level_percent": {"Sm 5d": 44, "Ru 4d": 32, "Ge 4p": 16, "Ge 4s": 1, "the rest": 8}, "states_at_the_fermi_level_per_eV_per_atom_of_its_element": {"Sm 5d": 0.91, "Ru 4d": 0.67, "Ge 4s": 0.011, "Ge 4p": 0.33}}, "ground_state": {"method": "r²SCAN", "program": "our DFT code", "energy_above_hull_meV_per_atom": 33, "magnetic_order_without_4f_moments": "none"}, "notes_on_the_results": {"notes": ["Within 1.5 eV of the Fermi level the density of states, per eV and atom and averaged over about 0.1 eV, is highest (1.60) at the lower end of that range. Within 1.5 eV of the Fermi level it is lowest (0.37) at +0.70 eV.", "The remaining notes are on the crystal's structure and ground state.", "The crystal lies 33 meV per atom above another structure of this formula, one from Alexandria in space group I4/mmm."]}, "run_times": {"this_property": ["Our DFT code, r²SCAN single point with density of states (6 atoms, 384 k-points, 2,250-point k-mesh for the density of states): 31 s on 4 vCPUs (AMD EPYC)."]}}